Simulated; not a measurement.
{"formula": "Ga3AlSe4", "space_group": "P6_3mc", "property": "band gap under pressure", "method": {"name": "r²SCAN+rVV10, from cells of slightly less and more volume with the shape and atoms relaxed, at 0 K", "program": "dft", "known_error": "In our tests of r²SCAN on nine mostly stiff crystals without moments, the gap's dE/d ln V was on average 1.0 eV from the measured one and its dE/dP 7 meV per GPa, though a soft crystal's error per GPa can be many times that."}, "notes": ["Its molecules, chains or layers are only weakly bound to one another, so the modulus, and any slope per GPa, is rough.", "The remaining notes are on the crystal's structure and ground state.", "The gap in r²SCAN+rVV10 is typically 20 to 30% too narrow, by our tests."], "caution": "Some of these results are doubtful; see the notes after them.", "structure": {"cell": {"a": 3.752, "c": 32.324}, "sites": [["Ga", "2a", 0, 0, 0], ["Ga", "2a", 0, 0, 0.0752], ["Ga", "2b", "1/3", "2/3", 0.2487], ["Al", "2b", "1/3", "2/3", 0.3257], ["Se", "2a", 0, 0, 0.2125], ["Se", "2a", 0, 0, 0.3607], ["Se", "2b", "1/3", "2/3", 0.464], ["Se", "2b", "1/3", "2/3", 0.6109]], "relaxed_in": "r²SCAN+rVV10", "starting_structure": "a calculated one, made by putting other elements into a structure from the Materials Project or the Crystallography Open Database and relaxing it with the learned potential PET-OMat"}, "values": {"gap_slope_with_pressure_meV_per_GPa": -179, "gap_slope_with_log_volume_eV": 4.75, "least_direct_gap_slope_with_log_volume_eV": 0.69, "hydrostatic_bulk_modulus_GPa": 26.6}, "ground_state": {"method": "r²SCAN+rVV10", "program": "dft", "energy_above_hull_meV_per_atom": 17, "band_gap_eV": 1.45, "magnetic_order": "none"}, "notes_on_the_results": {"notes": ["With 2% less and more volume (steps of 0.02 in ln V), and the shape and atoms relaxed, the pressure changes by +0.60 and −0.47 GPa, which is a bulk modulus of 26.6 GPa. Each 1% of volume changes a by 0.15% and c by 0.70%.", "The r²SCAN+rVV10 gap changes by −98 meV when squeezed and by +92 meV when stretched, so dE/d ln V is 4.75 eV and dE/dP is −178.6 meV per GPa.", "The least direct gap changes by −15 meV when squeezed and by +13 meV when stretched, so its dE/d ln V is 0.69 eV and its dE/dP is −25.8 meV per GPa.", "A slope of under 1 eV in the volume is within the method's error, so even its sign is unsure."]}, "run_times": {"this_property": ["r²SCAN+rVV10 relaxation in a fixed cell, 7 runs (16 atoms, 200 k-points): from 15 s (1 step) to 44 s (5 steps) on 16 vCPUs (AMD EPYC), summing to 3.2 min.", "r²SCAN+rVV10 single point with band energies, 3 runs (16 atoms, 36 k-points, bands at 19 k-points): 24 to 27 s each on 4 vCPUs (AMD EPYC), summing to 77 s.", "Together these used 56 vCPU-minutes."]}}